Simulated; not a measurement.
{"formula": "Sn3GeSe4", "space_group": "Pm", "property": "point defect", "of": {"defect": "S on Se's site", "site": ["Se", "1a", 0.3972, 0, 0.2528]}, "method": {"name": "HSE06 supercell at one k-point, with the atoms held where r²SCAN+rVV10 left them after a search in PBEsol, and corrected for its size", "program": "VASP 6.6.1, with our DFT code for the band gap and the permittivities, and pydefect 0.10.1 for the correction"}, "notes": ["Charges from +2 to −2 were calculated, in a supercell of 48 atoms whose images lie 10.0 Å apart. There, at one mean-value k-point, away from Γ, VASP relaxed 18 defect structures with PBEsol, and then, with r²SCAN+rVV10, the best at each charge that the defect held. A relaxation stops, often at its first step in the second functional, once it is predicted to gain under 4 meV more in the first or 8 meV in the second, and that gain is counted. One that runs out of steps may have up to 50 meV left. The size correction (after Kumagai and Oba) uses a static permittivity of 24 to 34 by axis. Of three sites it is on the one that is lowest at a charge of 0, by 0.01 and 0.01 eV in PBEsol. Its other charges were started only there, and on another site its levels may differ. Of the four sites that Se has, only three were calculated.", "An electron that might trap itself beside it wasn't sought. Only the nearest neighbours are listed, so longer bonds may be left out."], "caution": "Some of these results are doubtful; see the notes after them.", "structure": {"cell": {"a": 4.579, "b": 4.039, "c": 11.367, "beta": 90.19}, "sites": [["Sn", "1a", 0, 0, 0], ["Sn", "1a", 0.2706, 0, 0.4906], ["Sn", "1b", 0.4959, 0.5, 0.7297], ["Ge", "1b", 0.7556, 0.5, 0.2351], ["Se", "1a", 0.3972, 0, 0.2528], ["Se", "1a", 0.8991, 0, 0.7574], ["Se", "1b", 0.4025, 0.5, 0.9668], ["Se", "1b", 0.8691, 0.5, 0.4547]], "relaxed_in": "r²SCAN+rVV10", "starting_structure": "a calculated one from the Open Quantum Materials Database"}, "values": {"host_band_gap_eV": 0.95, "stable_charges": [0], "transition_levels": []}, "ground_state": {"method": "r²SCAN+rVV10", "program": "our DFT code", "energy_above_hull_meV_per_atom": 14, "magnetic_order": "none"}, "notes_on_the_results": {"notes": ["VASP then ran HSE06 on one of the defect's structures and on the perfect cell, with the atoms held. Those are the states that were stable in r²SCAN or might become so, and the hybrid hasn't tested any other charge. The valence-band top is the perfect cell's highest level, moved by r²SCAN's step from its k-point to the true top, and the gap of 0.9 eV is HSE06's by our DFT code. These values leave out spin–orbit coupling, which narrows the ground state's gap by 0.03 eV.", "The defect is neutral at every Fermi level, with no level found in the gap. No positive state was found to be stable in the gap. No negative state was found to be stable in the gap.", "Counting from the valence-band top, the study from r²SCAN+rVV10's energies, in the same gap, has no level in the gap.", "At a charge of 0, it has 2 Ge at 2.48 Å and 1 Sn at 2.67 Å, where Se had 2 Ge at 2.61 Å and 1 Sn at 2.77 Å.", "At a charge of −2 at least one starting structure didn't settle, or rearranged the whole cell, and is left out.", "The remaining notes are on the crystal's structure and ground state.", "At its size, the gap in r²SCAN+rVV10 is typically 20 to 40% too narrow, by our tests, and can be under half the real one."], "on_the_method": {"known_error": "This sort of defect wasn't checked systematically, but donors' levels deeper than 0.1 eV were 0.3 eV from measured ones on average, and anion vacancies' 0.5 eV."}}, "run_times": {"this_property": ["Our DFT code, r²SCAN single point, 2 runs (8 atoms): 15 s (50 k-points) and 37 s (192 k-points) on 4 vCPUs (AMD EPYC).", "Our DFT code, r²SCAN single point with band energies (8 atoms, 100 k-points, bands at 178 k-points): 15 s on 16 vCPUs (AMD EPYC).", "Our DFT code, r²SCAN single point with band energies, 2 runs (8 atoms, 100 k-points): 30 s (bands at 56 k-points) and 32 s (bands at 68 k-points) on 4 vCPUs (AMD EPYC).", "Our DFT code, HSE06 single point with band energies (8 atoms, 72 k-points, bands at 6 k-points): 3.5 min on 16 vCPUs (AMD EPYC).", "Our DFT code, r²SCAN single point with band energies (8 atoms, 96 k-points, bands at 4 k-points): 16 s on 4 vCPUs (AMD EPYC).", "Our DFT code, r²SCAN DFPT Γ-point phonons, permittivity and Born charges with their ground state (8 atoms, 100 k-points, 840-point k-mesh for the density and further k-points of its own for the field's response): 3.2 min on 16 vCPUs (AMD EPYC).", "pydefect, finite-size charge corrections, 14 runs: 2 to 3 s each on 4 vCPUs (AMD EPYC), summing to 31 s.", "Its runs, timed or not, include those on the perfect crystal, and the semilocal search for the defect's structures."]}}